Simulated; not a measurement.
{"formula": "Ca6Te5Se", "space_group": "C2/m", "property": "surface energy and band edges", "of": {"face": "(1 3 1)", "termination": "Ca6Te5Se, with Ca6Te5Se at 3.14 Å beneath it as cut"}, "method": {"name": "r²SCAN+rVV10 on a slab, with HSE06 for the band edges that are marked so", "program": "dft", "known_error": "In our tests on ten faces, ionisation energies were on average 0.4 eV off in HSE06 and 0.8 in r²SCAN, and up to 1.1 and 1.7 too low (MgO), and seven faces' affinities 0.3 and 0.4 eV off on average, and up to 0.9 and 1.2; the surface energy is untested."}, "notes": ["The cut breaks 8.5 Ca–Te (3.13 to 3.21 Å) and 1.7 Ca–Se (3.04 Å) bonds per nm², for the two new faces together.", "The slab is bare and stoichiometric. A learned potential (PET-OMat) chose its cut and starting positions, from which r²SCAN+rVV10 relaxed it, with its middle held. A reconstruction may have been missed.", "The remaining notes are on the crystal's structure and ground state.", "The gap in r²SCAN+rVV10 is typically 20 to 30% too narrow, by our tests.", "With spin–orbit coupling a gap in r²SCAN+rVV10 is usually too narrow, so it needn't be nearer the real one than the gap without."], "values": {"surface_energy_J_per_m2": 0.47, "ionisation_energy_eV": 4.75, "electron_affinity_eV": 2.83, "ionisation_energy_hse06_eV": 4.92, "electron_affinity_hse06_eV": 2.59, "gap_at_face_eV": 1.91, "tensile_surface_stress_averaged_over_directions_N_per_m": 0.8, "outer_atoms_move_out_from_slab_middle_A": {"Ca": -0.11, "Te": 0.11, "Se": -0.09}}, "structure": {"cell": {"a": 7.69, "b": 13.314, "c": 7.684, "beta": 109.51}, "sites": [["Ca", "4i", 0.2599, 0, 0.7449], ["Ca", "8j", 0.2421, 0.3391, 0.7439], ["Te", "2a", 0, 0, 0], ["Te", "4g", 0, 0.3307, 0], ["Te", "4h", 0, 0.1664, 0.5], ["Se", "2d", 0, 0.5, 0.5]], "relaxed_in": "r²SCAN+rVV10", "starting_structure": "a calculated one from the Alexandria database", "slab": {"atoms": 72, "thickness_A": 18.8, "surface_cell": {"a": 9.92, "b": 12.56, "gamma": 71.6}}}, "ground_state": {"method": "r²SCAN+rVV10", "program": "dft", "energy_above_hull_meV_per_atom": 13, "magnetic_order": "none"}, "notes_on_the_results": {"notes": ["The values leave out spin–orbit coupling, which takes the crystal's gap from 1.91 to 1.66 eV, and can move both band edges."]}, "run_times": {"this_property": ["The learned potential PET-OMat, first guess at the structure, which DFT may not use (12 atoms): 10 s on 4 vCPUs (AMD EPYC).", "The learned potential PET-OMat, screening and relaxations of candidate slabs, 3 runs (at most 128 atoms): from 27 s (1 face) to 4.9 min (17 faces) on 16 vCPUs (AMD EPYC), summing to 6.0 min.", "r²SCAN+rVV10 relaxation in a fixed cell, 6 runs (cell with vacuum): from 18 s (24 atoms, 9 k-points, 4 steps) to 89 s (72 atoms, 4 k-points, 5 steps) on 16 vCPUs (AMD EPYC), summing to 5.2 min.", "r²SCAN+rVV10 single point, 8 runs (cell with vacuum): from 11 s (24 atoms, 9 k-points) to 68 s (72 atoms, 6 k-points) on 16 vCPUs (AMD EPYC), summing to 4.1 min.", "r²SCAN+rVV10 single point, 4 runs: from 33 s (24 atoms, 4 k-points, cell with vacuum) to 53 s (12 atoms, 48 k-points) on 4 vCPUs, summing to 2.9 min.", "r²SCAN+rVV10 single point with band energies, 3 runs (cell with vacuum): from 51 s (36 atoms, 9 k-points, bands at 20 k-points) to 2.7 min (72 atoms, 6 k-points, bands at 14 k-points) on 16 vCPUs (AMD EPYC), summing to 6.0 min.", "r²SCAN+rVV10 single point with band energies (12 atoms, 3×3×3 k-mesh, bands at 1 k-point): 15 s on 4 vCPUs (AMD EPYC).", "HSE06 single point with band energies, 2 runs (12 atoms, 3×3×3 k-mesh): 18 s (bands at 3 k-points) and 18 s (bands at 1 k-point) on 16 vCPUs (AMD EPYC).", "HSE06 single point, 3 runs (cell with vacuum): from 46 s (24 atoms, 4 k-points) to 97 s (48 atoms, 2 k-points) on 16 vCPUs (AMD EPYC), summing to 4.0 min.", "Together these used 7.1 vCPU-hours.", "These runs were for 3 cuts of its faces together."]}}